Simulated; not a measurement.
{"formula": "YAu2Ge", "space_group": "Cmcm", "property": "orbital make-up of the electronic states", "method": {"name": "r²SCAN, with Löwdin's projections of the states", "program": "our DFT code", "known_error": "In our tests on 61 crystals, our DFT code and VASP agreed within 0.05 eV on a centre and 1 point on a share nine times in ten, but another choice of orbitals often changes a share by 10 to 60% of itself, and typically moves a centre by 0.1 eV, or by 0.3 for an early metal's d and 0.7 for a metal's p."}, "notes": ["Our DFT code projects the states on free atoms' orbitals, made orthogonal by Löwdin's method, and our own script averages over energy, so counts and shares are approximate.", "A shell's centre is the mean energy of the middle 80% of its filled states, over all its element's atoms, and its marks are the means around their 10% and 90% points. Its count includes its share of the bonds, so a formally empty shell has one too.", "Energies are from the Fermi level, and states are counted down to −12 eV, or −17 for Y 4d, Ge 4s and Ge 4p. A shell may have gaps between its marks, so its centre is a mean and needn't be a level. Weight in a distant band can pull a mark far out, and the centre too.", "Densities of states are of both spins, and are converged to about 5%, except beside narrow peaks and in dips. Those at the Fermi level are averaged over about 0.1 eV, so beside a steep edge they take in its tail.", "The rest of the states lies in shells that aren't named, such as most elements' outer s, or in no orbital, as between the atoms. Most metals' empty p shells aren't projected on, so their neighbours' counts and shares take in part of that weight.", "The d shell of Y is wide enough to take in part of the neighbours' states, so its weight in the filled states and at the Fermi level can be too high.", "These states are calculated without spin–orbit coupling, which would split Au 5d."], "caution": "The crystal's structure or ground state is in some doubt; see the notes after the results.", "structure": {"cell": {"a": 4.183, "b": 10.563, "c": 7.184}, "sites": [["Y", "4c", 0, 0.0672, 0.25], ["Au", "8f", 0, 0.3715, 0.051], ["Ge", "4c", 0, 0.7795, 0.25]], "relaxed_in": "r²SCAN", "starting_structure": "a calculated one from the Alexandria database"}, "values": {"filled_shells": {"Y 4d": {"electrons_per_atom": 2.1, "centre_eV": -2.93, "lower_mark_eV": -7.3, "upper_mark_eV": -0.4}, "Au 5d": {"electrons_per_atom": 9.6, "centre_eV": -5.0, "lower_mark_eV": -6.3, "upper_mark_eV": -3.4}, "Ge 4s": {"electrons_per_atom": 1.5, "centre_eV": -8.87, "lower_mark_eV": -10.7, "upper_mark_eV": -2.6}, "Ge 4p": {"electrons_per_atom": 3.3, "centre_eV": -3.4, "lower_mark_eV": -6.8, "upper_mark_eV": -0.5}}, "states_at_the_fermi_level_per_eV_per_atom": 0.38, "mean_states_per_eV_per_atom_in_ranges_from_the_fermi_level": {"−1.5 to 0 eV": 0.45, "−0.3 to 0 eV": 0.45, "0 to 0.3 eV": 0.3, "0 to 1.5 eV": 0.28}, "shares_at_the_fermi_level_percent": {"Ge 4p": 35, "Y 4d": 33, "Au 5d": 17, "Ge 4s": 2, "the rest": 13}, "states_at_the_fermi_level_per_eV_per_atom_of_its_element": {"Y 4d": 0.49, "Au 5d": 0.13, "Ge 4s": 0.037, "Ge 4p": 0.52}}, "ground_state": {"method": "r²SCAN", "program": "our DFT code", "energy_above_hull_meV_per_atom": 31, "magnetic_order": "none"}, "notes_on_the_results": {"notes": ["Within 1.5 eV of the Fermi level the density of states, per eV and atom and averaged over about 0.1 eV, is highest (0.54) at the upper end of that range. Within 1.5 eV of the Fermi level it is lowest (0.19) at +0.70 eV.", "The remaining notes are on the crystal's structure and ground state.", "The crystal lies 31 meV per atom above another structure of this formula, one built by analogy with a form of CaAu₂Ge, in space group Pnma."]}, "run_times": {"this_property": ["Our DFT code, r²SCAN single point with density of states (8 atoms, 405 k-points, 2,601-point k-mesh for the density of states): 25 s on 16 vCPUs (AMD EPYC)."]}}